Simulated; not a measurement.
{"formula": "Ti2CrAu", "space_group": "P4/mmm", "property": "relaxed structure and formation energy", "method": {"name": "r²SCAN", "program": "our DFT code", "known_error": "On magnetic metals in our tests, it missed measured formation enthalpies by 0.08 eV per atom and volumes by 2% on average. Its competing phases and elements may have used any of our builds. Put on one zero, their energies agreed within 0.13 meV per atom in nine of ten, but about one magnetic run in fifty ended in another state."}, "notes": ["A learned potential took the relaxation's first steps, and DFT finished it. No distortion of lower symmetry was looked for, except any that an order of spins or orbitals brings, so the crystal may be unstable against one.", "The values with spin–orbit coupling rest on a further run, with no atom moved and the spins started along c. All the others leave it out. In our tests on six compounds, our DFT code and VASP differed by 0.01 eV per atom on average in the coupling's effect on the formation energy.", "The hull is built from a list of measured and predicted phases of these elements, in the same method. Most of those were relaxed by a learned potential and then loosely by DFT, which in a few left the potential's cell as it was.", "In our tests the cohesive energies of 22 transition metals missed by 0.4 eV per atom on average, and a compound carries its elements' errors in proportion.", "The states at the Fermi level are averaged over about 0.1 eV.", "The formation energy is relative to ω-Ti (lower in r²SCAN than its usual form), antiferromagnetic bcc Cr and fcc Au.", "Our list of phases has no other structure of this formula, so none was compared.", "r²SCAN puts the magnetic metals Cr, Fe and Co too low in energy beside many of their compounds, so one that has been made can seem unstable, most of all where that element is among its competing phases. In our tests, the formation energies of CoSb, Co₂P, Zr₂Co, HfCo₂, FeGe, FeSi and Cr₃Si lay about 0.1 to 0.2 eV per atom above measured ones, but those of Pt's alloys with Cr or Fe (CrPt₃, FePt, FePt₃ and Fe₃Pt) lay about as far below.", "r²SCAN can give a metal moments that are too large, or that the real one lacks, and can choose the wrong order."], "structure": {"cell": {"a": 3.128, "c": 6.293}, "sites": [["Ti", "2g", 0, 0, 0.2238], ["Cr", "1c", 0.5, 0.5, 0], ["Au", "1d", 0.5, 0.5, 0.5]], "relaxed_in": "r²SCAN", "before_relaxation": {"source": "a calculated one from the Alexandria database", "space_group": "P4/mmm", "cell": {"a": 3.083, "c": 6.524}, "sites": [["Ti", "2g", 0, 0, 0.2152], ["Cr", "1c", 0.5, 0.5, 0], ["Au", "1d", 0.5, 0.5, 0.5]]}}, "values": {"formation_energy_eV_per_atom": -0.222, "energy_above_hull_meV_per_atom": 91, "cohesive_energy_eV_per_atom": 4.29, "band_gap_eV": 0.0, "states_at_fermi_level_per_eV_per_atom": 0.81, "unenhanced_sommerfeld_coefficient_mJ_per_K2_per_mol_of_atoms": 1.91, "density_g_per_cm3": 9.3, "volume_Å3_per_atom": 15.39, "magnetic_order": "ferrimagnetic", "kind_of_order_is_decided_in_this_method": true, "net_moment_μB_per_formula_unit": 0.1, "formation_energy_with_spin_orbit_eV_per_atom": -0.245, "band_gap_with_spin_orbit_eV": 0.0, "states_at_fermi_level_with_spin_orbit_per_eV_per_atom": 0.75, "dimensions_of_bonding": 3, "is_polar": false, "nearest_neighbours_Å": {"Ti–Cr": 2.62, "Ti–Au": 2.81}, "neighbours": {"Ti": "4 Cr at 2.62 Å, 4 Au at 2.81 Å and 6 Ti (1 at 2.82, 4 at 3.13 and 1 at 3.48 Å)", "Cr": "8 Ti at 2.62 Å, 4 Cr at 3.13 Å and 2 Au at 3.15 Å", "Au": "8 Ti at 2.81 Å, 4 Au at 3.13 Å and 2 Cr at 3.15 Å"}, "lowest_mixture_of_other_formulas": [{"formula": "Ti3Au", "space_group": "Pm-3n", "share_of_atoms": 0.5, "formation_energy_eV_per_atom": -0.387, "structure_is_from": "the Materials Project"}, {"formula": "TiAu", "space_group": "Pmma", "share_of_atoms": 0.25, "formation_energy_eV_per_atom": -0.478, "structure_is_from": "the Materials Project"}, {"formula": "Cr", "share_of_atoms": 0.25}], "energy_above_that_mixture_meV_per_atom": 91}, "run_times": {"relaxation_and_ground_state": ["The learned potential PET-OMat, first guess at the structure, which DFT may not use (4 atoms): 11 s on 4 vCPUs (AMD EPYC).", "Our DFT code, r²SCAN single point, 11 runs (spin-polarised): from 11 s (4 atoms, 144 k-points) to 2.8 min (8 atoms, 256 k-points, light settings) on 4 vCPUs (AMD EPYC), summing to 13 min.", "Our DFT code, r²SCAN relaxation, 2 runs (4 atoms, spin-polarised): 18 s (576 k-points, 6 steps) and 23 s (512 k-points, 8 steps) on 4 vCPUs (AMD EPYC).", "Our DFT code, r²SCAN relaxation, 4 runs (spin-polarised): from 18 s (4 atoms, 3,468 k-points, 6 steps) to 31 s (8 atoms, 1,734 k-points, 5 steps) on 16 vCPUs (AMD EPYC), summing to 97 s.", "Our DFT code, r²SCAN single point, 10 runs (light settings): from 6 s (4 atoms, 512 k-points) to 45 s (8 atoms, 216 k-points, spin-polarised) on 4 vCPUs (AMD EPYC), summing to 2.5 min.", "Our DFT code, r²SCAN single point (8 atoms, 1,734 k-points, spin-polarised): 18 s on 16 vCPUs (AMD EPYC).", "Our DFT code, r²SCAN single point with band energies (4 atoms, 3,388 k-points, bands at 306 k-points, spin-polarised): 11 s on 16 vCPUs (AMD EPYC).", "Our DFT code, r²SCAN single point with density of states (4 atoms, 2,250 k-points, spin-polarised): 19 s on 4 vCPUs (AMD EPYC).", "Our DFT code, r²SCAN+SOC single point with density of states (4 atoms, 2,250 k-points): 17 s on 16 vCPUs (AMD EPYC).", "Together these used 1.7 vCPU-hours."]}}